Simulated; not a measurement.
{"material": "amorphous SiO₂/largely crystalline HfO₂ with an oxide layer of 50% Ag and 50% Lu, at 10.9×10¹⁴ cations/cm²", "family": "thinner and thicker dipole layers between amorphous silica and largely crystalline hafnia", "design": {"dopant": "Lu", "codopant": "Ag", "share": 50, "cations": 12}, "added_cations_1e14_per_cm2": {"Ag": 5.44, "Lu": 5.44}, "method": "Learned potentials made this structure. NEP89 quenched the two films, and PET-MAD relaxed them, and then, with every mass set to 25 u, melted the middle of the stack at 5000 K, held it at 3200 K for 4.5 ps, cooled it to 1400 K in 9 ps and then to 100 K, and relaxed it. r²SCAN at 500 eV (PAW, Γ point, dipole correction) then relaxed it for up to 12 steps, towards 0.12 eV/Å. Atoms tagged 0 stayed where the potentials put them, and those tagged 2 moved as one body. The undoped stacks' and crystalline oxides' values were calculated beforehand in the DFT code, with the same PAW files. A threshold shift is the vacuum step of a blank, which is the same stack with a layer of HfO₂, less this stack's. The blank's layer has as many cations as this one. What HSE06 adds to the blank is taken from a blank with eight. No cell was tested for whether bonds still join the silica to the hafnia.", "check_against_measurements": "At this dose the method failed its check. With La, Al and Y, mean shifts from the blank were 0.37 V off, where predicting no shift gives 0.29, though the three came out in the measured order. From the stack with no layer, which wasn't the check's zero, they were 0.20 V off. The measured values were interpolated or scaled from other doses, and the other elements and quantities are unchecked at this one. No measured shift was compared for Ag. No measured shift was compared for Lu.", "limits": "There is no silicon channel, gate metal or fixed charge, and the layer was put at the interface by hand. The potentials have no explicit long-range electrostatics. PET-MAD's energies favour large dipoles more than r²SCAN's do, so it probably exaggerates differences between layers. The slab's free faces can set its gap. The melt's height is fixed by an assumed volume for each oxide, which the added thickness mostly repeats.", "note": "This is one small glass. Its step scatters from glass to glass by 0.6 to 1.2 V, depending on the layer, so only the mean of many is a prediction. A state's shares are as the DFT code divides it among the atoms, and another division would give other shares.", "zero_of_the_shifts": "The blank only adds HfO₂ to HfO₂, which should shift nothing, yet its vacuum step lies 0.41 ± 0.05 V from that of the stack with no layer, for an unknown cause. So the zero of these shifts is unsure by about that much, and those from the blank were mostly more negative than the measured ones.", "threshold_shift_of_all_cells_V": {"mean": -1.001, "standard_error": 0.092, "cells": 122, "mean_from_the_stack_with_no_layer": -0.573}, "r2SCAN": {"vacuum_step_hafnia_less_silica_eV": -0.546, "slab_gap_eV": 2.561, "highest_filled_state_shares": {"Si": 0.0, "O": 0.41, "Hf": 0.02, "Lu": 0.01, "Ag": 0.55}, "lowest_empty_state_shares": {"Si": 0.02, "O": 0.43, "Hf": 0.04, "Lu": 0.03, "Ag": 0.47}, "threshold_shift_V": -1.366, "largest_force_left_eV_per_angstrom": 0.075, "dopants": {"Ag": {"effective_coordination_number": 2.44, "oxygen_bond_angstrom": 2.227, "share_of_its_oxygens_on_Si": 0.5, "share_of_its_oxygens_on_Hf": 0.58}, "Lu": {"effective_coordination_number": 5.24, "oxygen_bond_angstrom": 2.202, "share_of_its_oxygens_on_Si": 0.5, "share_of_its_oxygens_on_Hf": 0.57}}, "Si_O_Si_bridges": 40, "oxygens_on_one_Si": 16, "O_O_bonds": 0}, "structure_from_the_learned_potentials": {"cell_angstrom": [10.5, 10.5, 30.0], "elements": "Si O Si O O O O O O Si O O O O Si Si O Si O Si O O O O Si O Si Si O O Si O O Si Si Si O O O Si O Si O O O Si Si Si Si O O O O O O O O O O O Si Si O O Si O O Si O O O O O O O Hf Hf O O Hf O O O Hf O O Hf O Hf O O Hf O Hf O O Hf Hf O O Hf O O Hf O O O O Hf Hf Hf O O O O O Hf O Hf O O O O O O O O Hf Hf O O O Hf Hf Hf O O O O O O Hf Hf O Lu Lu O Ag O Lu O O O Lu Lu Lu O O O Ag Ag Ag O O O Ag Ag O", "tags": "000101000011010100011110011110011111011001010010000110010001110111100011112121111121212121212111112212112121222211122122222112111221221212221222111111111111111111111111", "positions_angstrom": [[9.522, 5.212, 6.44], [1.116, 10.161, 7.651], [8.882, 2.516, 6.434], [1.928, 10.108, 12.101], [2.77, 6.05, 5.608], [0.53, 3.249, 11.948], [8.828, 3.955, 5.656], [6.67, 3.954, 9.006], [2.35, 8.626, 5.726], [1.227, 9.735, 6.061], [8.894, 8.197, 12.633], [7.581, 4.664, 14.784], [7.623, 1.512, 6.166], [4.584, 8.295, 10.081], [9.323, 7.994, 6.38], [3.393, 4.448, 9.173], [2.025, 3.406, 5.345], [4.542, 7.228, 8.891], [2.175, 1.933, 7.396], [2.936, 0.374, 11.166], [8.616, 0.993, 10.663], [0.836, 1.877, 9.594], [2.764, 2.033, 11.43], [5.944, 7.46, 8.072], [6.15, 8.318, 6.692], [4.519, 0.014, 11.431], [8.541, 4.523, 16.101], [9.746, 7.77, 9.479], [2.772, 0.238, 9.53], [8.635, 5.38, 7.808], [1.447, 2.0, 5.939], [6.887, 9.628, 10.646], [6.42, 2.305, 10.86], [5.362, 9.159, 11.184], [9.434, 6.996, 11.625], [1.479, 2.87, 10.754], [1.71, 0.561, 5.218], [4.266, 3.12, 9.464], [10.195, 10.401, 17.081], [3.375, 7.465, 6.176], [9.518, 6.581, 5.598], [8.026, 2.453, 11.145], [7.717, 8.217, 6.272], [4.279, 5.762, 9.527], [3.365, 7.484, 7.802], [2.111, 4.739, 6.322], [5.601, 8.673, 14.141], [8.258, 4.146, 8.783], [6.875, 0.624, 7.333], [3.033, 4.495, 7.617], [9.944, 7.774, 7.886], [8.283, 2.289, 12.727], [9.466, 5.737, 12.617], [5.924, 9.937, 6.785], [8.842, 2.826, 8.031], [9.472, 9.302, 9.92], [4.935, 7.755, 5.721], [0.576, 4.932, 6.82], [10.242, 9.147, 5.692], [0.288, 7.278, 10.664], [8.176, 10.208, 9.78], [5.786, 2.691, 9.415], [5.98, 1.523, 8.325], [8.512, 6.915, 10.215], [9.132, 9.553, 16.19], [8.692, 3.743, 10.36], [5.492, 8.261, 12.532], [1.67, 0.915, 8.548], [10.326, 1.927, 6.062], [8.086, 10.448, 8.178], [2.072, 4.233, 10.07], [6.649, 7.608, 14.868], [6.835, 6.78, 19.012], [8.38, 8.723, 20.45], [1.482, 4.7, 24.777], [1.524, 10.125, 18.352], [8.487, 6.145, 23.247], [10.417, 1.451, 18.908], [3.008, 9.255, 19.474], [10.105, 7.444, 20.532], [4.93, 1.476, 20.958], [6.793, 0.698, 19.301], [6.73, 2.31, 22.771], [10.334, 2.389, 20.694], [1.475, 2.257, 24.715], [1.486, 1.138, 21.177], [3.231, 3.553, 24.354], [10.072, 5.961, 19.162], [6.732, 3.56, 24.358], [1.949, 1.092, 16.813], [4.985, 9.951, 24.774], [3.033, 2.385, 20.62], [10.229, 7.552, 22.756], [3.41, 7.582, 20.518], [5.172, 8.749, 17.77], [1.543, 6.688, 20.992], [4.829, 10.402, 19.078], [0.175, 2.071, 16.762], [6.735, 10.279, 22.961], [8.488, 9.957, 24.772], [6.893, 2.264, 20.566], [3.235, 5.024, 22.962], [0.19, 9.051, 19.464], [6.656, 7.718, 20.744], [10.232, 10.279, 22.95], [3.454, 3.636, 19.049], [3.23, 2.302, 22.766], [3.926, 2.972, 15.487], [4.985, 0.894, 23.252], [10.235, 8.806, 24.34], [1.483, 0.891, 23.239], [10.224, 2.306, 22.76], [6.352, 10.14, 13.961], [3.545, 6.028, 16.002], [8.36, 6.253, 21.115], [8.483, 2.264, 24.723], [4.985, 6.142, 23.25], [8.754, 3.565, 20.428], [3.236, 8.805, 24.344], [6.745, 7.558, 22.765], [3.239, 7.551, 22.761], [3.237, 10.275, 22.953], [4.979, 4.703, 24.782], [1.372, 3.696, 20.616], [6.531, 3.785, 19.38], [1.484, 7.509, 24.709], [4.989, 6.441, 21.154], [3.58, 7.796, 16.842], [8.049, 5.139, 19.316], [8.495, 7.514, 24.722], [6.734, 5.03, 22.968], [8.77, 3.061, 16.777], [8.483, 0.898, 23.245], [1.484, 6.137, 23.243], [3.325, 2.477, 17.355], [4.978, 2.26, 24.728], [8.612, 1.093, 21.104], [4.99, 7.51, 24.72], [8.484, 4.708, 24.779], [10.234, 5.024, 22.958], [3.149, 6.684, 18.745], [6.74, 8.807, 24.35], [10.23, 3.554, 24.35], [1.486, 9.951, 24.765], [7.009, 7.706, 17.106], [8.202, 10.379, 12.976], [4.302, 8.684, 15.063], [5.134, 1.203, 14.904], [9.908, 5.086, 15.344], [8.575, 6.767, 14.346], [0.211, 2.318, 14.805], [7.986, 5.539, 17.221], [3.021, 1.095, 19.05], [9.756, 3.685, 13.483], [8.82, 10.35, 19.178], [1.701, 5.097, 19.011], [5.199, 9.024, 20.598], [1.93, 8.782, 16.986], [9.072, 10.325, 14.784], [6.85, 2.057, 17.083], [1.54, 5.465, 15.733], [1.05, 0.715, 13.643], [7.857, 9.638, 17.251], [1.33, 3.592, 17.4], [4.927, 1.208, 17.452], [3.126, 2.641, 13.554], [5.328, 4.853, 15.356], [9.195, 7.944, 15.989]]}, "structure_after_r2SCAN": {"cell_angstrom": [10.5, 10.5, 30.0], "elements": "Si O Si O O O O O O Si O O O O Si Si O Si O Si O O O O Si O Si Si O O Si O O Si Si Si O O O Si O Si O O O Si Si Si Si O O O O O O O O O O O Si Si O O Si O O Si O O O O O O O Hf Hf O O Hf O O O Hf O O Hf O Hf O O Hf O Hf O O Hf Hf O O Hf O O Hf O O O O Hf Hf Hf O O O O O Hf O Hf O O O O O O O O Hf Hf O O O Hf Hf Hf O O O O O O Hf Hf O Lu Lu O Ag O Lu O O O Lu Lu Lu O O O Ag Ag Ag O O O Ag Ag O", "tags": "000101000011010100011110011110011111011001010010000110010001110111100011112121111121212121212111112212112121222211122122222112111221221212221222111111111111111111111111", "positions_angstrom": [[9.522, 5.212, 6.44], [1.116, 10.161, 7.651], [8.882, 2.516, 6.434], [1.948, 10.141, 12.094], [2.77, 6.05, 5.608], [0.52, 3.177, 11.892], [8.828, 3.955, 5.656], [6.67, 3.954, 9.006], [2.35, 8.626, 5.726], [1.227, 9.735, 6.061], [9.319, 8.346, 12.62], [8.192, 4.778, 14.869], [7.623, 1.512, 6.166], [4.639, 8.254, 10.12], [9.323, 7.994, 6.38], [3.408, 4.437, 9.17], [2.025, 3.406, 5.345], [4.542, 7.228, 8.891], [2.175, 1.933, 7.396], [2.986, 0.364, 11.151], [8.656, 1.07, 10.648], [0.847, 1.864, 9.591], [2.83, 2.029, 11.408], [5.944, 7.46, 8.072], [6.15, 8.318, 6.692], [4.565, -0.012, 11.417], [9.231, 4.863, 16.136], [9.849, 7.885, 9.472], [2.79, 0.234, 9.515], [8.635, 5.38, 7.808], [1.447, 2.0, 5.939], [6.928, 9.646, 10.523], [6.464, 2.342, 10.882], [5.469, 9.168, 11.162], [9.732, 7.099, 11.606], [1.525, 2.84, 10.746], [1.71, 0.561, 5.218], [4.286, 3.114, 9.455], [10.864, 10.802, 16.971], [3.375, 7.465, 6.176], [9.518, 6.581, 5.598], [8.072, 2.53, 11.17], [7.717, 8.217, 6.272], [4.281, 5.758, 9.515], [3.365, 7.484, 7.802], [2.111, 4.739, 6.322], [6.084, 8.808, 14.064], [8.258, 4.146, 8.783], [6.875, 0.624, 7.333], [3.033, 4.495, 7.617], [9.944, 7.774, 7.886], [8.418, 2.412, 12.731], [9.805, 5.858, 12.6], [5.924, 9.937, 6.785], [8.842, 2.826, 8.031], [9.577, 9.426, 9.887], [4.935, 7.755, 5.721], [0.576, 4.932, 6.82], [10.242, 9.147, 5.692], [0.496, 7.402, 10.547], [8.227, 10.267, 9.773], [5.807, 2.686, 9.434], [5.98, 1.523, 8.325], [8.683, 7.031, 10.297], [9.751, 9.963, 16.143], [8.71, 3.814, 10.352], [5.762, 8.323, 12.514], [1.67, 0.915, 8.548], [10.326, 1.927, 6.062], [8.086, 10.448, 8.178], [2.092, 4.218, 10.07], [7.165, 7.788, 14.816], [7.603, 7.21, 18.955], [9.162, 9.163, 20.448], [2.27, 5.177, 24.704], [2.254, 10.534, 18.31], [9.276, 6.622, 23.174], [11.198, 1.809, 18.855], [3.755, 9.691, 19.415], [10.891, 7.861, 20.461], [5.711, 1.958, 20.907], [7.524, 1.154, 19.21], [7.518, 2.786, 22.698], [11.12, 2.825, 20.621], [2.264, 2.733, 24.642], [2.283, 1.589, 21.097], [4.019, 4.029, 24.281], [10.857, 6.383, 19.073], [7.52, 4.036, 24.285], [2.639, 1.469, 16.733], [5.773, 10.427, 24.701], [3.83, 2.82, 20.514], [11.017, 8.029, 22.683], [4.19, 8.035, 20.472], [5.828, 9.146, 17.641], [2.318, 7.14, 20.94], [5.579, 10.807, 18.918], [0.876, 2.453, 16.744], [7.523, 10.756, 22.888], [9.276, 10.434, 24.699], [7.662, 2.705, 20.484], [4.023, 5.5, 22.889], [0.93, 9.465, 19.403], [7.441, 8.164, 20.677], [11.02, 10.755, 22.877], [4.23, 4.046, 18.916], [4.018, 2.779, 22.693], [4.524, 3.254, 15.296], [5.774, 1.37, 23.179], [11.023, 9.283, 24.267], [2.271, 1.367, 23.166], [11.012, 2.783, 22.687], [6.848, 10.244, 13.791], [4.118, 6.296, 16.07], [9.139, 6.679, 21.031], [9.272, 2.741, 24.65], [5.774, 6.618, 23.177], [9.55, 4.009, 20.349], [4.025, 9.281, 24.271], [7.534, 8.034, 22.692], [4.027, 8.027, 22.688], [4.025, 10.752, 22.88], [5.767, 5.179, 24.709], [2.153, 4.131, 20.51], [7.328, 4.213, 19.274], [2.273, 7.986, 24.636], [5.774, 6.896, 21.092], [4.202, 8.114, 16.825], [8.844, 5.572, 19.237], [9.283, 7.99, 24.649], [7.522, 5.506, 22.895], [9.513, 3.517, 16.992], [9.271, 1.374, 23.172], [2.272, 6.613, 23.17], [4.022, 2.87, 17.22], [5.766, 2.736, 24.654], [9.385, 1.543, 21.021], [5.778, 7.987, 24.647], [9.272, 5.184, 24.706], [11.022, 5.5, 22.885], [3.933, 7.098, 18.731], [7.528, 9.284, 24.277], [11.019, 4.03, 24.277], [2.274, 10.427, 24.692], [7.641, 8.098, 17.05], [8.716, 10.533, 12.923], [4.818, 8.923, 15.012], [5.775, 1.431, 14.77], [10.519, 5.395, 15.25], [9.149, 7.022, 14.384], [0.664, 2.645, 14.794], [8.702, 6.013, 17.121], [3.8, 1.52, 18.94], [9.943, 3.817, 13.502], [9.552, 10.758, 19.141], [2.494, 5.495, 18.893], [5.99, 9.465, 20.456], [2.586, 9.138, 16.979], [9.518, 10.741, 14.757], [7.499, 2.579, 16.989], [2.142, 5.785, 15.557], [1.338, 0.868, 13.706], [8.538, 9.996, 17.268], [2.059, 3.968, 17.324], [5.647, 1.596, 17.276], [3.535, 2.682, 13.5], [5.939, 5.152, 15.462], [9.805, 8.367, 15.861]]}, "run_times": ["melt and quench of 2 cells with the learned potential PET-MAD, 64 runs (168 atoms): 2,308 to 5,326 s each on 4 vCPUs (AMD EPYC, Intel Xeon).", "r²SCAN relaxation, 125 runs (168 atoms): 147 to 1,434 s each on 16 vCPUs (AMD EPYC, Intel Xeon).", "HSE06 single point, 4 runs (168 atoms): 546 to 1,213 s each on 16 vCPUs (AMD EPYC, Intel Xeon)."]}